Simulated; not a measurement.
{"formula": "RhPt3Zn4", "space_group": "P4/mmm", "property": "relaxed structure and formation energy", "method": {"name": "r²SCAN", "program": "our DFT code", "known_error": "On alloys and other crystals with few anions or none in our tests, it missed measured formation enthalpies by 0.05 eV per atom and volumes by 1.5% on average. Its competing phases and elements may have used any of our builds. Put on one zero, their energies agreed within 0.13 meV per atom in nine of ten, but about one magnetic run in fifty ended in another state."}, "notes": ["The values with spin–orbit coupling rest on a further run, with no atom moved. All the others leave it out. In our tests on six compounds, our DFT code and VASP differed by 0.01 eV per atom on average in the coupling's effect on the formation energy.", "The hull is built from a list of measured and predicted phases of these elements, in the same method. Most of those were relaxed by a learned potential and then loosely by DFT, which in a few left the potential's cell as it was.", "In our tests the cohesive energies of 22 transition metals missed by 0.4 eV per atom on average, and a compound carries its elements' errors in proportion.", "The states at the Fermi level are averaged over about 0.1 eV.", "A label such as Pt1 counts that element's sites, in the structure's order.", "The formation energy is relative to fcc Rh, fcc Pt and hcp Zn.", "Our list of phases has no other structure of this formula, so none was compared."], "values": {"formation_energy_eV_per_atom": -0.592, "energy_above_hull_meV_per_atom": 14, "cohesive_energy_eV_per_atom": 4.14, "band_gap_eV": 0.0, "states_at_fermi_level_per_eV_per_atom": 0.19, "unenhanced_sommerfeld_coefficient_mJ_per_K2_per_mol_of_atoms": 0.44, "density_g_per_cm3": 14.23, "volume_Å3_per_atom": 13.85, "magnetic_order": "none", "formation_energy_with_spin_orbit_eV_per_atom": -0.565, "band_gap_with_spin_orbit_eV": 0.0, "states_at_fermi_level_with_spin_orbit_per_eV_per_atom": 0.19, "dimensions_of_bonding": 3, "is_polar": false, "nearest_neighbours_Å": {"Pt–Zn": 2.61, "Rh–Zn": 2.61}, "neighbours": {"Rh": "8 Zn at 2.61 Å and 6 Pt (2 at 3.02 and 4 at 3.03 Å)", "Pt1": "8 Zn at 2.64 Å, 2 Rh at 3.02 Å and 4 Pt at 3.03 Å", "Pt2": "8 Zn at 2.61 Å, 2 Pt at 3.02 Å and 4 Rh at 3.03 Å", "Pt3": "8 Zn at 2.64 Å and 6 Pt (2 at 3.02 and 4 at 3.03 Å)", "Zn": "2 Rh at 2.61 Å, 6 Pt (2 at 2.61 and 4 at 2.64 Å) and 6 Zn (1 at 2.97, 4 at 3.03 and 1 at 3.07 Å)"}, "lowest_mixture_of_other_formulas": [{"formula": "PtZn", "space_group": "P4/mmm", "share_of_atoms": 0.5, "formation_energy_eV_per_atom": -0.632, "structure_is_from": "the Materials Project"}, {"formula": "RhPtZn2", "space_group": "Fm-3m", "share_of_atoms": 0.5, "formation_energy_eV_per_atom": -0.58, "structure_is_from": "the Materials Project"}], "energy_above_that_mixture_meV_per_atom": 14}, "structure": {"cell": {"a": 4.284, "c": 6.039}, "sites": [["Rh", "1a", 0, 0, 0], ["Pt", "1b", 0, 0, 0.5], ["Pt", "1c", 0.5, 0.5, 0], ["Pt", "1d", 0.5, 0.5, 0.5], ["Zn", "4i", 0, 0.5, 0.2457]], "relaxed_in": "r²SCAN", "before_relaxation": {"source": "a calculated one from the Alexandria database", "space_group": "P4/mmm", "cell": {"a": 4.18, "c": 6.585}, "sites": [["Rh", "1a", 0, 0, 0], ["Pt", "1b", 0, 0, 0.5], ["Pt", "1c", 0.5, 0.5, 0], ["Pt", "1d", 0.5, 0.5, 0.5], ["Zn", "4i", 0, 0.5, 0.2456]]}}, "notes_on_the_results": {"notes": ["DFT reaches this structure both by itself and after a learned potential has taken the relaxation's first steps. No distortion of lower symmetry was looked for, except any that an order of spins or orbitals brings, so the crystal may be unstable against one.", "No lower state came from starting with parallel or opposed spins."]}, "run_times": {"relaxation_and_ground_state": ["The learned potential PET-MAD, first guess at the structure, which DFT may not use (8 atoms): 16 s on 4 vCPUs (Intel Xeon).", "Our DFT code, r²SCAN single point, 12 runs: from 7 s (8 atoms, 256 k-points, light settings) to 32 s (16 atoms, 128 k-points, spin-polarised, light settings) on 4 vCPUs (AMD EPYC), summing to 3.3 min.", "Our DFT code, r²SCAN relaxation, 4 runs (8 atoms): from 12 s (128 k-points, 5 steps) to 30 s (384 k-points, 9 steps) on 4 vCPUs (AMD EPYC), summing to 76 s.", "Our DFT code, r²SCAN relaxation (8 atoms, 768 k-points, 4 steps): 9 s on 16 vCPUs (AMD EPYC).", "Our DFT code, r²SCAN single point with band energies (8 atoms, 392 k-points, bands at 193 k-points): 16 s on 4 vCPUs (AMD EPYC).", "Our DFT code, r²SCAN single point with density of states (8 atoms, 245 k-points, 1,960-point k-mesh for the density of states): 14 s on 4 vCPUs (AMD EPYC).", "Our DFT code, r²SCAN+SOC single point with density of states (8 atoms, 245 k-points, 1,960-point k-mesh for the density of states): 22 s on 16 vCPUs (AMD EPYC).", "Together these used 30 vCPU-minutes."]}}